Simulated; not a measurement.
{"material": "ScNi₂Ga on AlGaN₂(0001)", "family": "contacts to nitride semiconductors", "design": {"semiconductor": "AlGaN2", "face": "(0001)", "contact": "ScNi2Ga"}, "name": "ScNi₂Ga on AlGaN₂(0001)", "semiconductor": "AlGaN2", "semiconductor_face": "(0001)", "contact": "ScNi2Ga", "contact_structure": "relaxed from COD 1523490", "contact_space_group": "Fm-3m", "spin": "none, so any magnetic order is left out", "terminating_element": null, "segregated_element": null, "method": "Periodic cells of alternating semiconductor and contact, each with two interfaces and its own orientation of the contact, which takes the strain. The learned potential PET-MAD chose each cell's endings and arrangement. Our DFT code then relaxed all but the semiconductor's middle in r²SCAN (PAW, 480 eV). A barrier joins r²SCAN's Fermi level to the bulk's HSE06 band edges through the electrostatic potential in that middle, with spin–orbit coupling in the valence edge. It is the named face's, and the interface energy is the mean of that face's and the opposite one's. The interface energy is against the bulk semiconductor and the strained contact, whose strain energy is the learned potential's, at the chemical potentials given, which are in the middle of any range that is left free, and against the pure element for any added atoms. That with no reservoir has each cell at the potentials that favour it least, of those that the two crystals allow with the difference between the two mixed elements held as given. A relaxation has settled once its forces are under 0.12 eV/Å and the next step promises under 0.03 eV, or once they are under 0.35 eV/Å and two steps have gained under 0.03 eV.", "check_against_measurements": {"summary": "This method failed its comparison with measurements on such contacts. Against published electron barriers of 13 contacts on GaN and AlN, it was 1.16 eV off (root mean square), though studies of n-type and p-type layers differ by more than that among themselves. Within one study, the difference between two contacts was 1.00 eV off, which is worse than the 0.42 eV of predicting none. AlGaN₂, BN, most compounds and interface energies are unchecked. That comparison came before the search was made to favour stoichiometric faces, and a rerun of most of its cases was still worse than predicting none. The calculated gaps of GaN and AlN are 3.15 and 5.61 eV, against a measured 3.43 (Liu et al., MRS Proceedings) and 6.02 (Physical Review B 82, 075208, 2010). So these values are this method's, and aren't known to be a real contact's.", "properties": {}}, "notes": ["across this face the ordered alloy is a stack of pure planes, and each face is tried with only three of its four endings, so which parent compound's layer the contact meets, and a surplus of up to a plane, needn't be a preference", "on this polar face the barrier is rough, as the potential's slope in the semiconductor's middle is followed in a straight line to the face", "every interface is clean and at 0 K; the search lets the outer 3 to 4 Å of each crystal mix, which for a reactive metal can take up most or all of the contact, as that may be only 11 Å thick", "the search is short and can miss the lowest arrangement, and the barriers have no image lowering or band bending", "the k-mesh is shifted to leave out the zone's centre, so states at a band's very edge aren't sampled; a negative barrier means that the Fermi level lies in the band, and its size is rough", "VASP supplied the band edges' small steps from the k-mesh to the true extrema, and the spin–orbit shift", "the two mixed elements' chemical potentials differ as the energies of formation of AlN and GaN do, or as nearly as the contact allows", "in choosing the cells, any more or less N than a stoichiometric face has was priced at whichever end of the semiconductor's range of chemical potentials favours it least", "AlGaN₂ is an ordered crystal, which stands for the alloy with equal parts", "the search could add or remove outer atoms, so the element that meets the contact needn't be the one that usually ends this face"], "caution": "Some of these results are doubtful; see the notes after them.", "electron_barrier_eV": 1.57, "hole_barrier_eV": 2.61, "hse06_band_gap_eV": 4.18, "interface_energy_J_per_m2": 0.26, "interface_energy_with_no_reservoir_J_per_m2": 1.49, "values_are": "means over the cells", "cells_without_a_result": 0, "barrier_standard_error_eV": 0.4, "barrier_standard_error_is": "from these cells' scatter", "chemical_potentials_against_the_elements_eV": {"Al": -2.6, "Ga": -0.65, "N": -0.65, "Sc": -0.82, "Ni": -0.41}, "cells": [{"contact_face": "(111)", "contact_strains_percent": [-1.7, -1.7], "area_angstrom2": 60.0, "formula": "Al28Ga48N63Ni32Sc21", "electron_barrier_eV": 1.17, "hole_barrier_eV": 3.01, "interface_energy_J_per_m2": 0.23, "rough_electron_barrier_at_the_opposite_face_eV": 1.45, "k_mesh": [4, 4, 1], "largest_force_eV_per_angstrom": 0.35, "relaxation_settled": false, "thickest_mixed_layer_angstrom": 2.1, "contact_atoms": 69, "contact_atoms_over_3.6_angstrom_from_the_semiconductors": 45, "structure_from_the_learned_potential": {"lattice_angstrom": [[-1.573, 8.172, 0.0], [-6.291, -5.448, 0.0], [-3.18, -2.619, 39.222]], "species": ["Ga", "Ga", "Ga", "Ga", "Ni", "Ni", "Ni", "Ni", "Ni", "Ni", "Ni", "Ni", "Sc", "Sc", "Sc", "Sc", "Sc", "N", "N", "N", "N", "N", "N", "N", "Ga", "Ga", "Ga", "Ga", "Ga", "Ga", "N", "N", "N", "N", "N", "N", "N", "Al", "Al", "Al", "Al", "Al", "Al", "Al", "N", "N", "N", "N", "N", "N", "N", "Ga", "Ga", "Ga", "Ga", "Ga", "Ga", "Ga", "N", "N", "N", "N", "N", "N", "N", "Al", "Al", "Al", "Al", "Al", "Al", "Al", "N", "N", "N", "N", "N", "N", "N", "Ga", "Ga", "Ga", "Ga", "Ga", "Ga", "Ga", "N", "N", "N", "N", "N", "N", "N", "Al", "Al", "Al", "Al", "Al", "Al", "Al", "N", "N", "N", "N", "N", "N", "N", "Ga", "Ga", "Ga", "Ga", "Ga", "Ga", "Ga", "Al", "N", "N", "Al", "N", "N", "N", "N", "N", "Al", "Al", "Al", "Al", "Al", "Ga", "N", "N", "Ga", "N", "N", "Ga", "N", "Sc", "N", "Ga", "Sc", "N", "Sc", "Sc", "Ga", "Ni", "Ni", "Ni", "Ni", "Ni", "Ga", "Ga", "Ni", "Ga", "Ga", "Ni", "Ni", "Sc", "Sc", "Sc", "Sc", "Ni", "Ni", "Ni", "Ni", "Ga", "Ga", "Ga", "Ga", "Ni", "Ni", "Ni", "Ni", "Sc", "Sc", "Sc", "Sc", "Ni", "Ni", "Ni", "Ni", "Ga", "Ga", "Ga", "Ga", "Ni", "Ni", "Ni", "Ni", "Sc", "Sc", "Sc", "Sc"], "cartesian_positions_angstrom": [[-6.274, 3.606, -14.864], [-3.1, 6.343, -14.518], [-5.485, -0.494, -14.549], [-2.339, 2.257, -14.548], [-3.936, -2.344, -14.319], [-4.713, 1.842, -14.33], [-0.707, 0.429, -14.295], [-1.549, 4.517, -14.13], [-3.127, -0.02, -13.89], [-7.033, 1.359, -13.747], [-6.26, -2.765, -13.745], [-3.934, 4.062, -13.71], [-6.293, 3.631, -12.086], [-3.1, -1.898, -12.012], [-4.806, 0.907, -12.023], [-1.525, 0.982, -12.013], [-1.573, 4.537, -11.439], [-1.594, 2.59, -10.688], [-6.166, 0.046, -10.693], [-3.248, 5.53, -10.687], [-3.147, -0.003, -10.695], [-4.635, -2.781, -10.634], [-4.807, 2.676, -10.637], [-6.287, -5.35, -10.63], [-4.788, -0.96, -9.823], [-3.154, 1.898, -9.822], [-1.495, -0.946, -9.82], [-6.391, 1.747, -9.802], [-4.611, 4.482, -9.8], [-6.298, -3.515, -9.798], [-4.711, -0.918, -7.925], [-3.158, 1.813, -7.923], [-1.568, -0.897, -7.922], [-6.283, -3.615, -7.899], [-6.309, 1.812, -7.902], [-4.706, 4.524, -7.901], [-1.574, 4.539, -7.817], [-6.347, -0.036, -7.313], [-1.576, 2.79, -7.313], [-3.087, 5.417, -7.313], [-3.146, -0.001, -7.318], [-4.728, 2.712, -7.297], [-4.703, -2.728, -7.296], [-0.004, 0.013, -7.296], [-4.719, -2.724, -5.433], [-6.275, 0.006, -5.424], [-3.147, 0.0, -5.448], [-4.72, 2.724, -5.434], [-0.001, 0.001, -5.433], [-1.578, 2.707, -5.425], [-3.16, 5.461, -5.424], [-6.297, -3.63, -4.75], [-1.574, 4.541, -4.778], [-4.718, -0.904, -4.752], [-6.29, 1.812, -4.75], [-1.577, -0.908, -4.752], [-3.144, 1.814, -4.752], [-4.715, 4.544, -4.75], [-6.291, -3.632, -2.798], [-1.573, 4.54, -2.798], [-4.718, -0.908, -2.798], [-6.291, 1.816, -2.798], [-1.573, -0.908, -2.798], [-3.145, 1.816, -2.798], [-4.718, 4.54, -2.798], [-4.718, -2.724, -2.226], [-6.291, 0.0, -2.226], [-3.145, 0.0, -2.226], [-4.718, 2.724, -2.226], [0.0, 0.0, -2.226], [-1.573, 2.724, -2.226], [-3.145, 5.448, -2.226], [-4.718, -2.724, -0.334], [-6.291, 0.0, -0.334], [-3.145, 0.0, -0.334], [-4.718, 2.724, -0.334], [0.0, 0.0, -0.334], [-1.573, 2.724, -0.334], [-3.145, 5.448, -0.334], [-6.291, -3.632, 0.334], [-1.573, 4.54, 0.334], [-4.718, -0.908, 0.334], [-6.291, 1.816, 0.334], [-1.573, -0.908, 0.334], [-3.145, 1.816, 0.334], [-4.718, 4.54, 0.334], [-6.291, -3.632, 2.3], [-1.573, 4.54, 2.3], [-4.718, -0.908, 2.3], [-6.291, 1.816, 2.3], [-1.573, -0.908, 2.3], [-3.145, 1.816, 2.3], [-4.718, 4.54, 2.3], [-4.718, -2.724, 2.872], [-6.291, 0.0, 2.872], [-3.145, 0.0, 2.872], [-4.718, 2.724, 2.872], [0.0, 0.0, 2.872], [-1.573, 2.724, 2.872], [-3.145, 5.448, 2.872], [-4.724, -2.706, 4.787], [-6.306, -0.014, 4.759], [-3.142, -0.022, 4.765], [-4.72, 2.725, 4.942], [-0.027, 0.004, 4.759], [-1.555, 2.738, 4.763], [-3.128, 5.456, 4.789], [-6.291, -3.64, 5.418], [-1.566, 4.533, 5.461], [-4.732, -0.877, 5.434], [-6.384, 1.77, 5.391], [-1.575, -0.904, 5.458], [-3.058, 1.768, 5.381], [-4.713, 4.616, 5.35], [-4.714, 2.682, 7.298], [-6.309, -3.644, 7.352], [-4.732, -0.878, 7.38], [-3.065, 5.491, 8.032], [-6.319, 1.81, 7.382], [-1.565, -0.907, 7.422], [-1.555, 4.558, 7.421], [-3.116, 1.795, 7.378], [-4.709, 4.526, 7.576], [-3.153, -0.014, 8.01], [-4.826, -2.668, 7.93], [-1.556, 2.733, 7.979], [-7.861, 2.745, 8.021], [-6.275, 0.028, 8.063], [-4.823, 4.348, 9.761], [-3.171, -0.051, 9.857], [-4.794, -2.794, 9.784], [-1.453, 4.508, 10.649], [-1.481, 2.768, 9.815], [-6.292, -5.446, 9.894], [-1.584, -0.863, 10.608], [-6.256, 0.06, 9.929], [-2.93, 1.761, 10.814], [-3.181, 5.415, 9.987], [-6.292, -3.638, 10.706], [-4.733, -1.024, 10.843], [-4.646, 2.928, 10.992], [-6.439, 1.792, 11.092], [-3.752, 4.537, 12.213], [-2.952, 0.039, 12.935], [-4.567, 1.975, 13.068], [-0.656, 0.534, 12.798], [-1.428, 4.707, 13.058], [-6.208, -2.604, 13.121], [-3.813, -2.12, 13.345], [-2.292, 2.453, 13.962], [-6.209, 3.775, 13.751], [-7.011, 1.5, 13.725], [-5.419, -0.321, 13.955], [-3.045, 6.457, 14.208], [-3.918, 4.183, 14.82], [-3.12, 0.052, 15.281], [-1.409, 4.614, 15.68], [-4.884, 1.922, 15.657], [-0.581, 0.648, 15.55], [-4.072, -2.255, 15.804], [-6.269, 3.711, 16.896], [-3.163, 6.453, 16.722], [-5.447, -0.338, 16.836], [-2.407, 2.316, 16.613], [-7.092, 1.44, 17.571], [-3.911, 4.175, 17.511], [-6.298, -2.632, 17.628], [-3.151, 0.073, 17.678], [-1.58, 4.628, 18.201], [-4.722, 1.917, 18.316], [-0.795, 0.538, 18.113], [-3.924, -2.203, 18.446], [-2.344, 2.366, 19.275], [-5.554, -0.356, 19.362], [-3.096, 6.443, 19.324], [-6.337, 3.684, 19.366], [-7.085, 1.441, 20.506], [-3.947, 4.174, 20.336], [-6.293, -2.637, 20.38], [-3.154, 0.074, 20.323], [-1.601, 4.62, 21.115], [-4.708, 1.899, 21.05], [-0.816, 0.529, 21.116], [-3.919, -2.181, 21.108], [-2.366, 2.347, 21.802], [-5.52, -0.369, 21.879], [-3.15, 6.439, 21.891], [-6.298, 3.716, 21.872], [-3.212, 0.133, 22.988], [-6.297, -2.645, 22.945], [-3.956, 4.088, 22.988], [-7.005, 1.479, 23.046]]}, "structure_relaxed_in_r2scan": {"lattice_angstrom": [[-1.573, 8.172, 0.0], [-6.291, -5.448, 0.0], [-3.245, -3.033, 39.294]], "species": ["Ga", "Ga", "Ga", "Ga", "Ni", "Ni", "Ni", "Ni", "Ni", "Ni", "Ni", "Ni", "Sc", "Sc", "Sc", "Sc", "Sc", "N", "N", "N", "N", "N", "N", "N", "Ga", "Ga", "Ga", "Ga", "Ga", "Ga", "N", "N", "N", "N", "N", "N", "N", "Al", "Al", "Al", "Al", "Al", "Al", "Al", "N", "N", "N", "N", "N", "N", "N", "Ga", "Ga", "Ga", "Ga", "Ga", "Ga", "Ga", "N", "N", "N", "N", "N", "N", "N", "Al", "Al", "Al", "Al", "Al", "Al", "Al", "N", "N", "N", "N", "N", "N", "N", "Ga", "Ga", "Ga", "Ga", "Ga", "Ga", "Ga", "N", "N", "N", "N", "N", "N", "N", "Al", "Al", "Al", "Al", "Al", "Al", "Al", "N", "N", "N", "N", "N", "N", "N", "Ga", "Ga", "Ga", "Ga", "Ga", "Ga", "Ga", "Al", "N", "N", "Al", "N", "N", "N", "N", "N", "Al", "Al", "Al", "Al", "Al", "Ga", "N", "N", "Ga", "N", "N", "Ga", "N", "Sc", "N", "Ga", "Sc", "N", "Sc", "Sc", "Ga", "Ni", "Ni", "Ni", "Ni", "Ni", "Ga", "Ga", "Ni", "Ga", "Ga", "Ni", "Ni", "Sc", "Sc", "Sc", "Sc", "Ni", "Ni", "Ni", "Ni", "Ga", "Ga", "Ga", "Ga", "Ni", "Ni", "Ni", "Ni", "Sc", "Sc", "Sc", "Sc", "Ni", "Ni", "Ni", "Ni", "Ga", "Ga", "Ga", "Ga", "Ni", "Ni", "Ni", "Ni", "Sc", "Sc", "Sc", "Sc"], "cartesian_positions_angstrom": [[-6.28, 3.638, -14.891], [-3.08, 6.399, -14.468], [-5.489, -0.462, -14.497], [-2.342, 2.298, -14.491], [-3.922, -2.306, -14.436], [-4.712, 1.885, -14.371], [-0.713, 0.478, -14.423], [-1.546, 4.55, -14.099], [-3.129, 0.008, -13.791], [-7.016, 1.413, -13.702], [-6.235, -2.744, -13.677], [-3.942, 4.119, -13.613], [-6.29, 3.62, -12.155], [-3.131, -1.925, -12.045], [-4.81, 0.944, -12.029], [-1.484, 0.987, -12.058], [-1.574, 4.542, -11.451], [-1.583, 2.592, -10.672], [-6.169, 0.055, -10.669], [-3.257, 5.527, -10.671], [-3.146, 0.002, -10.686], [-4.641, -2.779, -10.605], [-4.804, 2.681, -10.594], [-6.282, -5.354, -10.605], [-4.782, -0.95, -9.836], [-3.144, 1.892, -9.836], [-1.508, -0.939, -9.841], [-6.388, 1.758, -9.801], [-4.622, 4.485, -9.805], [-6.292, -3.521, -9.806], [-4.711, -0.914, -7.914], [-3.154, 1.812, -7.914], [-1.57, -0.898, -7.917], [-6.285, -3.617, -7.885], [-6.306, 1.812, -7.882], [-4.708, 4.528, -7.885], [-1.573, 4.54, -7.79], [-6.342, -0.035, -7.322], [-1.577, 2.785, -7.323], [-3.09, 5.422, -7.324], [-3.144, -0.001, -7.328], [-4.724, 2.714, -7.306], [-4.706, -2.725, -7.306], [-0.006, 0.01, -7.306], [-4.718, -2.726, -5.425], [-6.27, 0.006, -5.413], [-3.145, -0.0, -5.44], [-4.719, 2.725, -5.425], [0.001, 0.0, -5.425], [-1.577, 2.703, -5.414], [-3.161, 5.463, -5.414], [-6.296, -3.631, -4.756], [-1.573, 4.54, -4.79], [-4.715, -0.906, -4.757], [-6.289, 1.811, -4.756], [-1.576, -0.907, -4.757], [-3.145, 1.812, -4.757], [-4.715, 4.544, -4.756], [-6.291, -3.632, -2.798], [-1.573, 4.54, -2.798], [-4.718, -0.908, -2.798], [-6.291, 1.816, -2.798], [-1.573, -0.908, -2.798], [-3.145, 1.816, -2.798], [-4.718, 4.54, -2.798], [-4.718, -2.724, -2.226], [-6.291, 0.0, -2.226], [-3.145, 0.0, -2.226], [-4.718, 2.724, -2.226], [0.0, 0.0, -2.226], [-1.573, 2.724, -2.226], [-3.145, 5.448, -2.226], [-4.718, -2.724, -0.334], [-6.291, 0.0, -0.334], [-3.145, 0.0, -0.334], [-4.718, 2.724, -0.334], [0.0, 0.0, -0.334], [-1.573, 2.724, -0.334], [-3.145, 5.448, -0.334], [-6.291, -3.632, 0.334], [-1.573, 4.54, 0.334], [-4.718, -0.908, 0.334], [-6.291, 1.816, 0.334], [-1.573, -0.908, 0.334], [-3.145, 1.816, 0.334], [-4.718, 4.54, 0.334], [-6.291, -3.632, 2.3], [-1.573, 4.54, 2.3], [-4.718, -0.908, 2.3], [-6.291, 1.816, 2.3], [-1.573, -0.908, 2.3], [-3.145, 1.816, 2.3], [-4.718, 4.54, 2.3], [-4.718, -2.724, 2.872], [-6.291, 0.0, 2.872], [-3.145, 0.0, 2.872], [-4.718, 2.724, 2.872], [0.0, 0.0, 2.872], [-1.573, 2.724, 2.872], [-3.145, 5.448, 2.872], [-4.72, -2.715, 4.762], [-6.3, -0.005, 4.758], [-3.145, -0.016, 4.766], [-4.716, 2.728, 4.803], [-0.006, 0.002, 4.758], [-1.572, 2.731, 4.762], [-3.138, 5.45, 4.766], [-6.291, -3.632, 5.428], [-1.573, 4.543, 5.459], [-4.732, -0.901, 5.446], [-6.32, 1.8, 5.404], [-1.568, -0.911, 5.453], [-3.116, 1.793, 5.403], [-4.716, 4.579, 5.408], [-4.714, 2.722, 7.618], [-6.299, -3.64, 7.361], [-4.736, -0.917, 7.389], [-3.135, 5.458, 8.048], [-6.294, 1.82, 7.386], [-1.568, -0.914, 7.404], [-1.578, 4.556, 7.412], [-3.138, 1.804, 7.394], [-4.711, 4.554, 7.404], [-3.16, -0.033, 8.004], [-4.756, -2.73, 7.989], [-1.551, 2.732, 7.986], [-7.866, 2.74, 8.009], [-6.287, 0.009, 8.039], [-4.85, 4.782, 10.697], [-3.177, -0.078, 9.842], [-4.795, -2.782, 9.841], [-1.527, 4.532, 10.604], [-1.502, 2.751, 9.821], [-6.262, -5.423, 9.862], [-1.542, -0.876, 10.607], [-6.292, 0.082, 9.893], [-2.878, 1.665, 10.848], [-3.166, 5.452, 9.954], [-6.305, -3.65, 10.731], [-4.8, -0.973, 10.844], [-4.551, 2.868, 11.076], [-6.396, 1.821, 11.041], [-3.459, 3.958, 12.669], [-2.824, -0.263, 12.916], [-4.537, 1.584, 13.112], [-0.546, 0.301, 12.761], [-1.138, 4.602, 12.934], [-6.2, -2.87, 13.227], [-3.675, -2.452, 13.182], [-2.268, 1.957, 14.185], [-6.125, 3.514, 13.783], [-6.941, 1.245, 13.745], [-5.265, -0.679, 14.008], [-3.019, 6.143, 14.276], [-3.921, 3.802, 15.116], [-3.081, -0.333, 15.291], [-1.327, 4.262, 15.584], [-4.916, 1.538, 15.728], [-0.451, 0.274, 15.499], [-4.094, -2.608, 15.848], [-6.252, 3.344, 16.992], [-3.163, 6.025, 16.746], [-5.455, -0.719, 16.925], [-2.39, 1.954, 16.674], [-7.099, 1.058, 17.604], [-3.943, 3.796, 17.67], [-6.306, -3.008, 17.681], [-3.192, -0.311, 17.731], [-1.604, 4.25, 18.102], [-4.752, 1.543, 18.442], [-0.837, 0.147, 17.936], [-3.973, -2.58, 18.563], [-2.316, 1.963, 19.333], [-5.658, -0.73, 19.464], [-3.074, 6.116, 19.361], [-6.49, 3.275, 19.473], [-7.148, 1.066, 20.757], [-4.015, 3.816, 20.34], [-6.332, -3.0, 20.587], [-3.225, -0.298, 20.409], [-1.677, 4.242, 21.206], [-4.762, 1.542, 21.119], [-0.885, 0.156, 21.286], [-3.976, -2.557, 21.211], [-2.428, 1.974, 21.853], [-5.595, -0.746, 21.974], [-3.228, 6.063, 21.93], [-6.374, 3.351, 21.975], [-3.306, -0.23, 23.097], [-6.377, -3.0, 23.111], [-4.018, 3.688, 23.066], [-7.037, 1.113, 23.214]]}}, {"contact_face": "(111)", "contact_strains_percent": [-1.7, -1.7], "area_angstrom2": 60.0, "formula": "Al28Ga48N63Ni32Sc21", "electron_barrier_eV": 1.97, "hole_barrier_eV": 2.21, "interface_energy_J_per_m2": 0.28, "rough_electron_barrier_at_the_opposite_face_eV": 0.54, "k_mesh": [4, 4, 1], "largest_force_eV_per_angstrom": 0.193, "relaxation_settled": true, "thickest_mixed_layer_angstrom": 0.0, "contact_atoms": 69, "contact_atoms_over_3.6_angstrom_from_the_semiconductors": 49, "structure_from_the_learned_potential": {"lattice_angstrom": [[-1.573, 8.172, 0.0], [-6.291, -5.448, 0.0], [0.03, -1.369, 39.216]], "species": ["Ni", "Ga", "Ga", "Ga", "Ga", "Ni", "Ni", "Ni", "Ni", "Ni", "Ni", "Ni", "Sc", "Sc", "Sc", "Sc", "Sc", "N", "N", "N", "N", "N", "N", "N", "Ga", "Ga", "Ga", "Ga", "Ga", "Ga", "Ga", "N", "N", "N", "N", "N", "N", "N", "Al", "Al", "Al", "Al", "Al", "Al", "Al", "N", "N", "N", "N", "N", "N", "N", "Ga", "Ga", "Ga", "Ga", "Ga", "Ga", "Ga", "N", "N", "N", "N", "N", "N", "N", "Al", "Al", "Al", "Al", "Al", "Al", "Al", "N", "N", "N", "N", "N", "N", "N", "Ga", "Ga", "Ga", "Ga", "Ga", "Ga", "Ga", "N", "N", "N", "N", "N", "N", "N", "Al", "Al", "Al", "Al", "Al", "Al", "Al", "N", "N", "N", "N", "N", "N", "N", "Ga", "Ga", "Ga", "Ga", "Ga", "Ga", "Ga", "Al", "Al", "N", "N", "N", "N", "N", "N", "Al", "N", "Al", "Al", "Al", "Al", "Ga", "Ga", "N", "N", "N", "Ga", "N", "N", "Ga", "N", "N", "Sc", "Sc", "Sc", "Sc", "Ni", "Ni", "Ni", "Ni", "Ni", "Ni", "Ga", "Ga", "Ga", "Ga", "Ni", "Ni", "Sc", "Sc", "Sc", "Sc", "Ni", "Ni", "Ni", "Ni", "Ga", "Ga", "Ga", "Ga", "Ni", "Ni", "Ni", "Ni", "Sc", "Sc", "Sc", "Sc", "Ni", "Ni", "Ni", "Ni", "Ga", "Ga", "Ga", "Ga", "Ni", "Ni", "Ni", "Ni", "Sc", "Sc", "Sc", "Sc"], "cartesian_positions_angstrom": [[-1.571, 2.73, -15.605], [-3.139, -1.826, -14.926], [-6.319, -4.503, -14.621], [-3.883, 2.281, -14.626], [-7.09, -0.497, -14.629], [-2.424, 6.847, -14.265], [-4.711, -0.078, -14.27], [-5.439, 4.123, -14.258], [-6.288, 1.812, -13.839], [-5.49, -2.292, -13.789], [-2.387, 0.452, -13.78], [-3.124, 4.559, -13.802], [-1.574, 2.725, -12.784], [-3.14, -1.822, -12.226], [-1.554, 6.26, -12.059], [-6.384, 3.662, -12.055], [-4.644, 0.967, -12.06], [-4.639, -2.788, -10.63], [-3.239, -0.041, -10.63], [-3.134, 5.547, -10.629], [-7.818, 2.709, -10.604], [-4.754, 2.688, -10.606], [-6.304, 0.046, -10.604], [-1.574, 2.723, -10.58], [-3.119, 1.821, -9.866], [-1.582, 4.513, -9.864], [-6.311, -3.613, -9.864], [-4.793, -0.979, -9.848], [-1.595, -0.809, -9.847], [-4.621, 4.508, -9.848], [-6.291, 1.815, -9.723], [-3.148, 1.81, -7.931], [-6.285, -3.632, -7.93], [-1.576, 4.544, -7.931], [-4.736, -0.925, -7.923], [-1.578, -0.885, -7.922], [-4.695, 4.532, -7.922], [-6.29, 1.816, -7.838], [-3.161, -0.001, -7.313], [-1.573, 2.724, -7.316], [-3.139, 5.461, -7.312], [-4.71, -2.737, -7.313], [-0.009, 0.012, -7.286], [-4.703, 2.725, -7.286], [-6.297, -0.014, -7.287], [-4.716, -2.728, -5.447], [-6.294, -0.006, -5.429], [-3.153, -0.0, -5.447], [-4.713, 2.726, -5.429], [-0.006, 0.005, -5.429], [-1.574, 2.725, -5.45], [-3.145, 5.454, -5.447], [-6.291, -3.626, -4.745], [-1.578, 4.539, -4.745], [-4.719, -0.912, -4.745], [-6.292, 1.817, -4.745], [-1.578, -0.905, -4.745], [-3.143, 1.814, -4.745], [-4.715, 4.544, -4.745], [-6.291, -3.632, -2.798], [-1.573, 4.54, -2.798], [-4.718, -0.908, -2.798], [-6.291, 1.816, -2.798], [-1.573, -0.908, -2.798], [-3.145, 1.816, -2.798], [-4.718, 4.54, -2.798], [-4.718, -2.724, -2.226], [-6.291, 0.0, -2.226], [-3.145, 0.0, -2.226], [-4.718, 2.724, -2.226], [0.0, 0.0, -2.226], [-1.573, 2.724, -2.226], [-3.145, 5.448, -2.226], [-4.718, -2.724, -0.334], [-6.291, 0.0, -0.334], [-3.145, 0.0, -0.334], [-4.718, 2.724, -0.334], [0.0, 0.0, -0.334], [-1.573, 2.724, -0.334], [-3.145, 5.448, -0.334], [-6.291, -3.632, 0.334], [-1.573, 4.54, 0.334], [-4.718, -0.908, 0.334], [-6.291, 1.816, 0.334], [-1.573, -0.908, 0.334], [-3.145, 1.816, 0.334], [-4.718, 4.54, 0.334], [-6.291, -3.632, 2.3], [-1.573, 4.54, 2.3], [-4.718, -0.908, 2.3], [-6.291, 1.816, 2.3], [-1.573, -0.908, 2.3], [-3.145, 1.816, 2.3], [-4.718, 4.54, 2.3], [-4.718, -2.724, 2.872], [-6.291, 0.0, 2.872], [-3.145, 0.0, 2.872], [-4.718, 2.724, 2.872], [0.0, 0.0, 2.872], [-1.573, 2.724, 2.872], [-3.145, 5.448, 2.872], [-4.735, -2.716, 4.769], [-6.299, -0.009, 4.763], [-3.142, -0.015, 4.766], [-4.722, 2.718, 4.862], [-0.015, 0.012, 4.764], [-1.554, 2.72, 4.766], [-3.134, 5.46, 4.773], [-6.288, -3.639, 5.464], [-1.572, 4.527, 5.429], [-4.723, -0.9, 5.426], [-6.358, 1.787, 5.393], [-1.566, -0.897, 5.449], [-3.088, 1.784, 5.385], [-4.722, 4.599, 5.37], [-4.72, 2.712, 7.417], [-1.572, 2.746, 8.019], [-4.712, -0.912, 7.377], [-6.303, -3.644, 7.435], [-6.317, 1.811, 7.407], [-1.558, -0.888, 7.412], [-4.73, 4.55, 7.391], [-1.566, 4.54, 7.38], [-4.749, -2.712, 7.973], [-3.126, 1.809, 7.394], [-6.276, -0.014, 7.975], [-3.126, 5.465, 7.927], [-3.151, -0.013, 7.984], [-7.866, 2.731, 8.109], [-4.714, 4.494, 10.277], [-1.57, 4.639, 10.574], [-4.694, -2.745, 9.864], [-6.246, -0.06, 9.835], [-3.206, -0.02, 9.849], [-2.907, 1.626, 10.693], [-3.177, 5.418, 9.782], [-7.836, 2.708, 10.013], [-4.717, -0.934, 10.632], [-1.586, 2.799, 9.903], [-4.525, 2.79, 11.057], [-1.634, -0.963, 10.872], [-6.29, -3.583, 10.93], [-6.318, 1.648, 10.962], [-3.122, 3.388, 12.584], [-5.465, 2.828, 13.115], [-1.633, 1.349, 13.007], [-4.627, -1.398, 13.049], [-2.146, 5.603, 12.844], [-5.507, -3.576, 13.646], [-2.306, -0.983, 13.541], [-7.045, -1.814, 13.965], [-3.155, -3.17, 14.155], [-6.234, -5.827, 13.658], [-3.872, 0.934, 13.938], [-6.174, 0.443, 13.5], [-3.121, 3.136, 15.114], [-2.254, 5.619, 15.533], [-5.643, 2.637, 15.611], [-1.416, 1.233, 15.616], [-4.715, -1.3, 15.597], [-3.875, 0.95, 16.702], [-7.108, -1.824, 16.665], [-3.063, -3.223, 16.662], [-6.262, -5.908, 16.903], [-2.334, -0.907, 17.515], [-5.469, -3.626, 17.512], [-3.11, 3.16, 17.561], [-6.254, 0.443, 17.535], [-2.332, 5.443, 18.183], [-5.474, 2.726, 18.271], [-1.529, 1.354, 18.332], [-4.682, -1.371, 18.109], [-7.015, -1.79, 19.258], [-3.924, 0.868, 19.274], [-6.249, -5.935, 19.341], [-3.118, -3.156, 19.222], [-2.325, -0.912, 20.31], [-5.47, -3.638, 20.269], [-3.112, 3.17, 20.201], [-6.257, 0.45, 20.438], [-2.329, 5.426, 21.01], [-5.459, 2.722, 21.005], [-1.543, 1.366, 21.031], [-4.687, -1.371, 21.012], [-7.043, -1.861, 21.842], [-3.857, 0.914, 21.854], [-6.297, -5.88, 21.897], [-3.111, -3.183, 21.745], [-5.402, -3.64, 22.884], [-2.367, -0.972, 22.898], [-6.257, 0.452, 22.923], [-3.142, 3.228, 22.863]]}, "structure_relaxed_in_r2scan": {"lattice_angstrom": [[-1.573, 8.172, 0.0], [-6.291, -5.448, 0.0], [-0.183, -1.438, 39.145]], "species": ["Ni", "Ga", "Ga", "Ga", "Ga", "Ni", "Ni", "Ni", "Ni", "Ni", "Ni", "Ni", "Sc", "Sc", "Sc", "Sc", "Sc", "N", "N", "N", "N", "N", "N", "N", "Ga", "Ga", "Ga", "Ga", "Ga", "Ga", "Ga", "N", "N", "N", "N", "N", "N", "N", "Al", "Al", "Al", "Al", "Al", "Al", "Al", "N", "N", "N", "N", "N", "N", "N", "Ga", "Ga", "Ga", "Ga", "Ga", "Ga", "Ga", "N", "N", "N", "N", "N", "N", "N", "Al", "Al", "Al", "Al", "Al", "Al", "Al", "N", "N", "N", "N", "N", "N", "N", "Ga", "Ga", "Ga", "Ga", "Ga", "Ga", "Ga", "N", "N", "N", "N", "N", "N", "N", "Al", "Al", "Al", "Al", "Al", "Al", "Al", "N", "N", "N", "N", "N", "N", "N", "Ga", "Ga", "Ga", "Ga", "Ga", "Ga", "Ga", "Al", "Al", "N", "N", "N", "N", "N", "N", "Al", "N", "Al", "Al", "Al", "Al", "Ga", "Ga", "N", "N", "N", "Ga", "N", "N", "Ga", "N", "N", "Sc", "Sc", "Sc", "Sc", "Ni", "Ni", "Ni", "Ni", "Ni", "Ni", "Ga", "Ga", "Ga", "Ga", "Ni", "Ni", "Sc", "Sc", "Sc", "Sc", "Ni", "Ni", "Ni", "Ni", "Ga", "Ga", "Ga", "Ga", "Ni", "Ni", "Ni", "Ni", "Sc", "Sc", "Sc", "Sc", "Ni", "Ni", "Ni", "Ni", "Ga", "Ga", "Ga", "Ga", "Ni", "Ni", "Ni", "Ni", "Sc", "Sc", "Sc", "Sc"], "cartesian_positions_angstrom": [[-1.567, 2.742, -15.59], [-3.121, -1.821, -14.94], [-6.318, -4.48, -14.636], [-3.876, 2.306, -14.65], [-7.08, -0.494, -14.659], [-2.403, 6.869, -14.355], [-4.702, -0.057, -14.37], [-5.43, 4.144, -14.33], [-6.274, 1.817, -13.827], [-5.482, -2.276, -13.773], [-2.384, 0.456, -13.761], [-3.101, 4.565, -13.825], [-1.571, 2.732, -12.799], [-3.146, -1.821, -12.266], [-1.545, 6.232, -12.137], [-6.415, 3.659, -12.12], [-4.637, 0.985, -12.124], [-4.635, -2.786, -10.581], [-3.24, -0.043, -10.581], [-3.135, 5.551, -10.581], [-7.821, 2.716, -10.56], [-4.747, 2.689, -10.565], [-6.305, 0.041, -10.564], [-1.573, 2.726, -10.567], [-3.123, 1.816, -9.879], [-1.584, 4.522, -9.877], [-6.304, -3.612, -9.876], [-4.788, -0.973, -9.854], [-1.593, -0.816, -9.854], [-4.628, 4.51, -9.854], [-6.292, 1.815, -9.754], [-3.145, 1.81, -7.912], [-6.286, -3.629, -7.911], [-1.578, 4.543, -7.911], [-4.735, -0.923, -7.895], [-1.577, -0.886, -7.894], [-4.697, 4.532, -7.895], [-6.291, 1.816, -7.832], [-3.159, -0.001, -7.322], [-1.573, 2.724, -7.325], [-3.14, 5.461, -7.322], [-4.71, -2.735, -7.322], [-0.007, 0.012, -7.301], [-4.704, 2.723, -7.301], [-6.298, -0.012, -7.3], [-4.714, -2.729, -5.43], [-6.294, -0.005, -5.417], [-3.152, -0.0, -5.431], [-4.712, 2.724, -5.417], [-0.003, 0.005, -5.417], [-1.573, 2.724, -5.434], [-3.143, 5.453, -5.43], [-6.29, -3.628, -4.754], [-1.577, 4.538, -4.754], [-4.719, -0.913, -4.755], [-6.291, 1.816, -4.756], [-1.576, -0.905, -4.755], [-3.142, 1.813, -4.754], [-4.714, 4.541, -4.755], [-6.291, -3.632, -2.798], [-1.573, 4.54, -2.798], [-4.718, -0.908, -2.798], [-6.291, 1.816, -2.798], [-1.573, -0.908, -2.798], [-3.145, 1.816, -2.798], [-4.718, 4.54, -2.798], [-4.718, -2.724, -2.226], [-6.291, 0.0, -2.226], [-3.145, 0.0, -2.226], [-4.718, 2.724, -2.226], [0.0, 0.0, -2.226], [-1.573, 2.724, -2.226], [-3.145, 5.448, -2.226], [-4.718, -2.724, -0.334], [-6.291, 0.0, -0.334], [-3.145, 0.0, -0.334], [-4.718, 2.724, -0.334], [0.0, 0.0, -0.334], [-1.573, 2.724, -0.334], [-3.145, 5.448, -0.334], [-6.291, -3.632, 0.334], [-1.573, 4.54, 0.334], [-4.718, -0.908, 0.334], [-6.291, 1.816, 0.334], [-1.573, -0.908, 0.334], [-3.145, 1.816, 0.334], [-4.718, 4.54, 0.334], [-6.291, -3.632, 2.3], [-1.573, 4.54, 2.3], [-4.718, -0.908, 2.3], [-6.291, 1.816, 2.3], [-1.573, -0.908, 2.3], [-3.145, 1.816, 2.3], [-4.718, 4.54, 2.3], [-4.718, -2.724, 2.872], [-6.291, 0.0, 2.872], [-3.145, 0.0, 2.872], [-4.718, 2.724, 2.872], [0.0, 0.0, 2.872], [-1.573, 2.724, 2.872], [-3.145, 5.448, 2.872], [-4.72, -2.733, 4.76], [-6.29, 0.018, 4.754], [-3.14, 0.005, 4.756], [-4.718, 2.724, 4.765], [0.012, -0.001, 4.754], [-1.571, 2.723, 4.755], [-3.154, 5.448, 4.761], [-6.297, -3.642, 5.439], [-1.568, 4.543, 5.41], [-4.722, -0.907, 5.403], [-6.29, 1.828, 5.462], [-1.558, -0.9, 5.425], [-3.143, 1.821, 5.433], [-4.722, 4.533, 5.442], [-4.684, 2.694, 8.013], [-1.561, 2.757, 7.978], [-4.728, -0.911, 7.338], [-6.306, -3.64, 7.39], [-6.282, 1.837, 7.439], [-1.551, -0.893, 7.369], [-4.722, 4.528, 7.425], [-1.565, 4.554, 7.348], [-4.755, -2.709, 7.938], [-3.129, 1.813, 7.394], [-6.288, -0.002, 7.956], [-3.12, 5.469, 7.921], [-3.15, -0.028, 7.922], [-7.87, 2.737, 8.078], [-4.745, 4.591, 10.222], [-1.579, 4.637, 10.611], [-4.744, -2.704, 9.814], [-6.297, -0.03, 9.812], [-3.21, -0.079, 9.766], [-2.918, 1.618, 10.507], [-3.148, 5.466, 9.782], [-7.88, 2.74, 9.978], [-4.756, -0.902, 10.575], [-1.546, 2.825, 9.842], [-4.574, 2.701, 10.017], [-1.673, -0.927, 10.86], [-6.315, -3.562, 10.904], [-6.279, 1.744, 10.82], [-3.434, 3.295, 12.374], [-5.68, 2.744, 13.182], [-1.857, 1.337, 12.871], [-4.843, -1.491, 12.884], [-2.429, 5.468, 12.838], [-5.706, -3.632, 13.605], [-2.52, -1.003, 13.563], [-7.309, -1.882, 13.783], [-3.327, -3.218, 13.979], [-6.464, -5.893, 13.517], [-4.075, 0.898, 13.772], [-6.38, 0.376, 13.334], [-3.319, 3.124, 14.911], [-2.432, 5.609, 15.433], [-5.859, 2.588, 15.569], [-1.605, 1.183, 15.474], [-4.974, -1.314, 15.384], [-4.065, 0.913, 16.594], [-7.328, -1.86, 16.554], [-3.263, -3.242, 16.51], [-6.468, -5.933, 16.856], [-2.546, -0.94, 17.376], [-5.683, -3.661, 17.398], [-3.33, 3.135, 17.41], [-6.462, 0.414, 17.46], [-2.551, 5.415, 18.062], [-5.69, 2.694, 18.21], [-1.742, 1.314, 18.215], [-4.896, -1.417, 17.839], [-7.198, -1.822, 19.129], [-4.138, 0.786, 19.154], [-6.475, -5.984, 19.284], [-3.344, -3.161, 19.078], [-2.537, -0.973, 20.274], [-5.675, -3.693, 20.195], [-3.329, 3.124, 20.05], [-6.469, 0.407, 20.371], [-2.538, 5.374, 20.909], [-5.669, 2.668, 20.91], [-1.76, 1.322, 20.939], [-4.901, -1.42, 20.901], [-7.244, -1.894, 21.692], [-4.08, 0.861, 21.719], [-6.519, -5.922, 21.829], [-3.325, -3.236, 21.61], [-5.6, -3.679, 22.807], [-2.592, -1.033, 22.83], [-6.467, 0.394, 22.852], [-3.346, 3.181, 22.742]]}}], "notes_on_the_results": {"notes": ["the relaxation of cell 1 stopped before it had settled, so those values aren't a fully relaxed interface's", "in 1 of its 2 cells the two crystals have mixed, so the interface isn't abrupt: the barrier there is that of the mixed layer found, and not of the contact's own crystal and face, and the interface energy includes the heat of that reaction, as far as this thin cell and short search let it go", "the search could add or remove atoms at the chemical potentials given, as if from a reservoir, and the interface energy includes what that gained; had the two crystals been their only source, with pure elements left over or the alloy's proportions shifted, the same cells would give 1.49 J/m², or less if those elements reacted in turn"]}, "run_times": ["structure search with the learned potential PET-MAD, 2 runs (192 atoms): 789 to 1,363 s each on 16 vCPUs (AMD EPYC).", "r²SCAN relaxation in our DFT code, 2 runs (192 atoms): 760 to 1,101 s each on 16 vCPUs (AMD EPYC).", "r²SCAN single point in our DFT code (192 atoms): 3,776 s on 16 vCPUs (AMD EPYC).", "r²SCAN single point in our DFT code (192 atoms): 218 s on 16 vCPUs (AMD EPYC)."]}